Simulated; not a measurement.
{"formula": "CrTeSe4", "space_group": "P2/m", "property": "magnetic ground state among collinear orders", "method": {"name": "r²SCAN+rVV10", "program": "dft", "known_error": "On metals of V to Ni other than oxides and halides in our tests, it told rightly whether a magnet has a net moment or is an antiferromagnet in 82 of 96, made strong magnets' net moments 14% too large on average, and gave moments to 13 of 22 that have no magnetic order. Its competing phases and elements may have used one too. Put on one zero, their energies agreed within 0.13 meV per atom in nine of ten, but about one magnetic run in fifty ended in another state."}, "notes": ["The moments are spins alone, and a site's is that within a sphere whose radius is about 0.4 of its atom's shortest bond.", "A label such as Se1 counts that element's sites, in the structure's order.", "The values with spin–orbit coupling rest on a further run, with no atom moved and the spins started along c. All the others leave it out.", "The polarisation is averaged over about 0.1 eV.", "Moments that are too large can reverse the polarisation's sign, as they do in iron.", "In our tests, without rVV10, r²SCAN made most magnetic metals' net moments too large, a few by over half. A weak moment can be several times too large, and even a large one may not be real.", "Without a U, r²SCAN+rVV10 can turn an insulating sulfide or selenide with moments into a metal, as r²SCAN did GaV₄S₈ in our tests, though most such metals had no gap in HSE06 either."], "caution": "Some of these results are doubtful; see the notes after them.", "values": {"magnetic_order": "ferromagnetic", "kind_of_order_is_decided_in_this_method": false, "net_moment_μB_per_formula_unit": 2.17, "magnetisation_T": 0.18, "site_moments_μB": {"Cr": 2.73, "Se1": -0.12, "Se2": -0.18}, "spin_polarisation_at_fermi_level_percent": 24, "with_spin_orbit": {"sizes_of_spin_moments_μB": {"Cr": 2.73, "Se": 0.15}, "net_spin_moment_μB_per_formula_unit": 2.19}, "without_it_on_the_same_k_points": {"sizes_of_spin_moments_μB": {"Cr": 2.73, "Se": 0.15}, "net_spin_moment_μB_per_formula_unit": 2.18}, "list_of_orders": [{"order": "parallel spins", "energy_meV_per_magnetic_atom": 0}, {"order": "spins opposed in none of the Cr–Cr pairs at 3.73 Å, half at 5.87 Å and none at 6.56 Å", "energy_meV_per_magnetic_atom": 0.6}, {"order": "spins opposed in none of the Cr–Cr pairs at 3.73 Å, all at 5.87 Å and none at 6.56 Å", "energy_meV_per_magnetic_atom": 4.0}, {"order": "spins opposed in none of the Cr–Cr pairs at 3.73 Å, all at 5.87 Å and all at 6.56 Å", "energy_meV_per_magnetic_atom": 104}, {"order": "spins opposed in all of the Cr–Cr pairs at 3.73 Å, none at 5.87 Å and all at 6.56 Å", "energy_meV_per_magnetic_atom": 122}]}, "structure": {"cell": {"a": 5.856, "b": 3.732, "c": 6.569, "beta": 91.85}, "sites": [["Cr", "1a", 0, 0, 0], ["Te", "1f", 0, 0.5, 0.5], ["Se", "2m", 0.2635, 0, 0.3108], ["Se", "2n", 0.2446, 0.5, 0.8597]], "relaxed_in": "r²SCAN+rVV10", "starting_structure": "a calculated one from the Alexandria database"}, "ground_state": {"method": "r²SCAN+rVV10", "program": "dft", "energy_above_hull_meV_per_atom": 13}, "notes_on_the_results": {"notes": ["By their coarse meshes of k-points, the list's energies can be several meV off.", "The magnetic order is undecided, since the lowest states are too close to rank with confidence. One of them has opposed spins and no net moment, and the values are for another.", "This is the lowest state found from 15 collinear starts. The list's distances and energies, per Cr, are from rougher runs with fewer k-points, on the structure relaxed from parallel spins. With the two compared states relaxed and with the full k-points, the best other state lies 0.8 meV per Cr higher. The list leaves out further states, from +108 up."]}}